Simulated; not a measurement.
{"material": "amorphous Ta₀.₉Si₀.₁O₂.₄₅ on InGaAs₂", "family": "amorphous insulators on silicon, germanium and other cubic channels", "design": {"channel": "InGaAs2", "host": "Ta", "guest": "Si", "share": 0.1, "nitrogen": 0}, "what": "one cell of amorphous Ta₀.₉Si₀.₁O₂.₄₅", "formula": "Ta26O71Si3", "method": "Quenched from the melt with the learned potential PET-MAD, which also gave the vibrations, and relaxed with its cell in r²SCAN (our DFT code). The gap with vibrations is from one snapshot, so its difference from the gap at rest is noisy. A gap is at Γ. It passes over one filled level for every 20 anions, and up to as many empty ones that are spread over fewer than ten atoms. The optical permittivity is from r²SCAN in VASP.", "check_against_measurements": {"summary": "This method failed its check, against internal photoemission from one group on 12 channels and photoemission from seven groups on silicon. Between channels, a change in the insulator's conduction edge over the channel's valence edge was 0.68 eV off (root mean square), where 0.5 was allowed and predicting no change gives 0.70. A change of insulator was 0.69 eV off for electrons, against 0.64, and 0.87 for holes, against 0.92. Without silica, both were about twice as far off as predicting no change. Against internal photoemission, the conduction edges of insulators other than silica lay 0.5 eV too low on silicon, on average, and 0.5 eV too high on germanium. Barriers for holes were 0.7 eV too high on average, and Al₂O₃'s and HfO₂'s on silicon 0.9 to 2.3 eV too high. Nine of the alloy channels weren't compared, SiGe among them. The channel's gap, which the barrier for electrons subtracts, is unchecked, as are the density, the permittivity and the bonds.", "properties": {}}, "caveats": ["By our own rule, a cell is partly crystallised if its cations' strongest Bragg peak is over half a perfect crystal's. Glassy ones have 0.15 to 0.4 of it, and some lie between.", "The hybrid's gaps of these glasses can miss those of real films by about 2 eV either way. Silica's is 9.9 eV against a measured 8.9 (Afanas'ev and Stesmans, 2000)."], "quench_ps": 14.1, "partly_crystallised": false, "density_g_cm3": 6.455, "optical_permittivity_zz": 3.877, "gap_ev": {"r2scan": 4.062, "hse06": 5.134, "dielectric_dependent_pbe0": 5.975, "dielectric_dependent_pbe0_with_vibrations": 5.533}, "cations": {"Si": {"anions_around": 4.0, "median_bond_angstrom": 1.631}, "Ta": {"anions_around": 5.5, "median_bond_angstrom": 1.942}}, "largest_force_left_ev_angstrom": 0.033, "structure_from_learned_potential": {"lattice_angstrom": [[11.507, 0.0, 0.0], [0.0, 11.507, 0.0], [0.0, 0.0, 11.507]], "sites_fractional": [["O", 0.9729, 0.0723, 0.5846], ["O", 0.5733, 0.92, 0.5423], ["O", 0.3482, 0.3742, 0.6718], ["Si", 0.0339, 0.8609, 0.8264], ["Ta", 0.6971, 0.6335, 0.7537], ["O", 0.8514, 0.0668, 0.8734], ["O", 0.0102, 0.1372, 0.2902], ["Ta", 0.544, 0.2109, 0.8264], ["O", 0.1252, 0.3246, 0.6292], ["O", 0.7938, 0.242, 0.0377], ["Ta", 0.6631, 0.7752, 0.4631], ["O", 0.5038, 0.0974, 0.704], ["O", 0.0157, 0.2653, 0.0608], ["Ta", 0.3692, 0.2036, 0.0854], ["O", 0.2171, 0.9832, 0.3003], ["O", 0.5009, 0.7246, 0.4743], ["O", 0.1036, 0.9423, 0.1181], ["O", 0.876, 0.0743, 0.1388], ["O", 0.5163, 0.3111, 0.3249], ["O", 0.4821, 0.0584, 0.3107], ["Ta", 0.76, 0.0747, 0.0041], ["Ta", 0.3086, 0.7162, 0.8454], ["O", 0.3907, 0.5351, 0.2535], ["O", 0.8974, 0.286, 0.684], ["O", 0.1615, 0.5393, 0.2031], ["O", 0.6207, 0.0945, 0.9153], ["O", 0.7424, 0.062, 0.3497], ["O", 0.384, 0.4464, 0.4804], ["Ta", 0.0263, 0.3802, 0.7519], ["O", 0.5472, 0.5566, 0.7253], ["Ta", 0.9494, 0.9037, 0.5541], ["O", 0.5186, 0.2198, 0.136], ["Ta", 0.4961, 0.4375, 0.6255], ["O", 0.5703, 0.3072, 0.6809], ["Si", 0.8275, 0.7828, 0.9891], ["Ta", 0.2581, 0.3375, 0.5312], ["Ta", 0.6105, 0.0713, 0.5851], ["O", 0.1053, 0.5696, 0.4769], ["O", 0.5984, 0.1734, 0.4646], ["Ta", 0.7811, 0.5978, 0.2188], ["O", 0.7502, 0.0909, 0.6668], ["O", 0.9796, 0.3612, 0.2777], ["Ta", 0.0492, 0.9823, 0.2746], ["Ta", 0.5697, 0.6274, 0.002], ["Ta", 0.0703, 0.4915, 0.3283], ["Ta", 0.9103, 0.2391, 0.1901], ["O", 0.928, 0.5763, 0.2931], ["O", 0.1322, 0.368, 0.8824], ["O", 0.9493, 0.9169, 0.7273], ["O", 0.1974, 0.1584, 0.986], ["O", 0.3505, 0.9652, 0.4931], ["O", 0.9511, 0.8037, 0.9251], ["O", 0.6551, 0.057, 0.1518], ["O", 0.4674, 0.5164, 0.0479], ["O", 0.6787, 0.5334, 0.9217], ["O", 0.732, 0.7391, 0.8914], ["O", 0.9058, 0.4098, 0.8802], ["Ta", 0.3325, 0.0796, 0.3618], ["Ta", 0.1322, 0.6532, 0.6187], ["O", 0.1032, 0.9734, 0.8758], ["O", 0.9113, 0.8872, 0.2618], ["Ta", 0.3045, 0.5149, 0.1108], ["O", 0.2524, 0.7454, 0.5355], ["O", 0.0046, 0.7522, 0.5866], ["O", 0.3021, 0.1896, 0.2371], ["O", 0.3558, 0.0385, 0.0609], ["O", 0.6502, 0.8539, 0.3108], ["O", 0.7403, 0.6649, 0.3757], ["O", 0.2918, 0.3609, 0.0791], ["O", 0.5918, 0.4816, 0.4962], ["O", 0.4159, 0.237, 0.9146], ["O", 0.7555, 0.2594, 0.255], ["O", 0.1313, 0.7681, 0.7781], ["O", 0.3853, 0.8172, 0.7184], ["O", 0.0293, 0.1946, 0.8285], ["O", 0.7714, 0.9031, 0.0453], ["O", 0.1752, 0.3765, 0.3947], ["O", 0.8492, 0.6982, 0.0996], ["Ta", 0.512, 0.4662, 0.3488], ["Ta", 0.2091, 0.9819, 0.0039], ["O", 0.6909, 0.7309, 0.6245], ["O", 0.2756, 0.846, 0.9485], ["O", 0.2685, 0.6141, 0.7225], ["O", 0.6446, 0.5039, 0.2645], ["Ta", 0.7582, 0.9492, 0.239], ["O", 0.6552, 0.3184, 0.8823], ["Ta", 0.7752, 0.3954, 0.9655], ["Ta", 0.9068, 0.1287, 0.7216], ["O", 0.4696, 0.7112, 0.9037], ["Si", 0.0945, 0.2464, 0.9459], ["O", 0.8032, 0.8812, 0.497], ["O", 0.6357, 0.6838, 0.1343], ["O", 0.8043, 0.4657, 0.1128], ["O", 0.8084, 0.5419, 0.7135], ["Ta", 0.3921, 0.8238, 0.5569], ["O", 0.051, 0.533, 0.7068], ["O", 0.2708, 0.6119, 0.9782], ["O", 0.0523, 0.9233, 0.4304], ["Ta", 0.6146, 0.1733, 0.2851], ["O", 0.3087, 0.1916, 0.486]]}, "structure_after_r2scan": {"lattice_angstrom": [[11.479, -0.196, -0.086], [-0.196, 12.105, -0.101], [-0.086, -0.101, 10.973]], "sites_fractional": [["O", 0.9854, 0.0473, 0.6134], ["O", 0.5688, 0.9179, 0.5334], ["O", 0.3317, 0.4022, 0.6794], ["Si", 0.0303, 0.8467, 0.8287], ["Ta", 0.7142, 0.6304, 0.7509], ["O", 0.861, 0.06, 0.8682], ["O", 0.0116, 0.1506, 0.3126], ["Ta", 0.5471, 0.2089, 0.8145], ["O", 0.1249, 0.3134, 0.6314], ["O", 0.8063, 0.2379, 0.0356], ["Ta", 0.6525, 0.7777, 0.4645], ["O", 0.5244, 0.1023, 0.6802], ["O", 0.0284, 0.2697, 0.0778], ["Ta", 0.3643, 0.1984, 0.08], ["O", 0.2048, 0.0007, 0.2933], ["O", 0.4921, 0.7285, 0.4769], ["O", 0.0866, 0.9623, 0.107], ["O", 0.8841, 0.0764, 0.1511], ["O", 0.5248, 0.3175, 0.3138], ["O", 0.4782, 0.0638, 0.3197], ["Ta", 0.767, 0.0785, 0.0032], ["Ta", 0.3076, 0.7219, 0.8595], ["O", 0.3991, 0.5282, 0.2439], ["O", 0.9038, 0.2859, 0.6723], ["O", 0.1625, 0.5191, 0.1907], ["O", 0.6343, 0.1027, 0.907], ["O", 0.7141, 0.052, 0.3756], ["O", 0.388, 0.4308, 0.4754], ["Ta", 0.0296, 0.3822, 0.7514], ["O", 0.5523, 0.5636, 0.748], ["Ta", 0.9491, 0.8891, 0.5553], ["O", 0.5195, 0.2109, 0.128], ["Ta", 0.485, 0.4508, 0.6384], ["O", 0.5508, 0.3224, 0.6836], ["Si", 0.8276, 0.7908, 0.9995], ["Ta", 0.2544, 0.3347, 0.5301], ["Ta", 0.6268, 0.0697, 0.5521], ["O", 0.1216, 0.567, 0.4709], ["O", 0.5977, 0.1958, 0.4666], ["Ta", 0.7851, 0.5997, 0.2265], ["O", 0.7581, 0.0989, 0.6494], ["O", 0.9657, 0.3653, 0.2948], ["Ta", 0.0331, 0.0012, 0.2709], ["Ta", 0.5697, 0.6103, 0.9802], ["Ta", 0.0713, 0.4884, 0.3255], ["Ta", 0.9157, 0.2388, 0.2038], ["O", 0.9347, 0.5759, 0.2968], ["O", 0.1366, 0.3701, 0.8902], ["O", 0.9307, 0.867, 0.7279], ["O", 0.195, 0.1586, 0.9826], ["O", 0.3415, 0.9663, 0.496], ["O", 0.9584, 0.8085, 0.9478], ["O", 0.6588, 0.0596, 0.1515], ["O", 0.4638, 0.5007, 0.0165], ["O", 0.6998, 0.5287, 0.9148], ["O", 0.7408, 0.7343, 0.8929], ["O", 0.9071, 0.4088, 0.8771], ["Ta", 0.326, 0.0808, 0.3707], ["Ta", 0.1375, 0.655, 0.6176], ["O", 0.1052, 0.9636, 0.8509], ["O", 0.8966, 0.9001, 0.2665], ["Ta", 0.3083, 0.5007, 0.0998], ["O", 0.2549, 0.7486, 0.5332], ["O", 0.0172, 0.7482, 0.5598], ["O", 0.3068, 0.1892, 0.2388], ["O", 0.351, 0.0404, 0.0504], ["O", 0.6389, 0.8479, 0.2983], ["O", 0.7393, 0.6764, 0.3748], ["O", 0.2984, 0.3504, 0.0724], ["O", 0.5844, 0.5007, 0.5081], ["O", 0.414, 0.2197, 0.8975], ["O", 0.7583, 0.2451, 0.265], ["O", 0.1233, 0.7545, 0.7828], ["O", 0.3812, 0.8273, 0.7282], ["O", 0.0247, 0.2046, 0.8365], ["O", 0.7693, 0.9081, 0.0458], ["O", 0.1716, 0.3733, 0.3914], ["O", 0.8409, 0.7108, 0.1158], ["Ta", 0.5167, 0.4635, 0.3491], ["Ta", 0.2016, 0.9842, 0.9947], ["O", 0.6883, 0.7301, 0.626], ["O", 0.2591, 0.843, 0.9642], ["O", 0.2764, 0.6267, 0.723], ["O", 0.6554, 0.5015, 0.2758], ["Ta", 0.7442, 0.9518, 0.2454], ["O", 0.6506, 0.3167, 0.8916], ["Ta", 0.7785, 0.3931, 0.969], ["Ta", 0.9102, 0.1367, 0.7201], ["O", 0.4661, 0.7152, 0.9168], ["Si", 0.1006, 0.2525, 0.9541], ["O", 0.7984, 0.8792, 0.4972], ["O", 0.6297, 0.6541, 0.1253], ["O", 0.8086, 0.4661, 0.1181], ["O", 0.824, 0.5505, 0.6956], ["Ta", 0.3916, 0.8334, 0.5608], ["O", 0.0624, 0.5251, 0.6994], ["O", 0.2699, 0.61, 0.9808], ["O", 0.0466, 0.9383, 0.4282], ["Ta", 0.607, 0.1783, 0.2841], ["O", 0.3037, 0.1924, 0.4947]]}, "run_times": ["r²SCAN and HSE06 on the channel's crystal in our DFT code (8 atoms): 279 s on 16 vCPUs (AMD EPYC).", "melt, quench and vibrations of the glass with PET-MAD, 6 runs (100 atoms): 1,555 to 1,980 s each on 4 vCPUs (AMD EPYC).", "r²SCAN relaxation of the glass in our DFT code, 6 runs (100 atoms): 198 to 371 s each on 16 vCPUs (AMD EPYC, Intel Xeon).", "levels of the glass in our DFT code, once with HSE06 and twice with dielectric-dependent PBE0, 6 runs (100 atoms): 230 to 503 s each on 16 vCPUs (AMD EPYC, Intel Xeon).", "melt and quench of the insulator on the channel with PET-MAD, 10 runs (238 atoms): 548 to 1,627 s each on 16 vCPUs (AMD EPYC, Intel Xeon).", "r²SCAN relaxation of the stack in our DFT code, 10 runs (238 atoms): 249 to 848 s each on 16 vCPUs (AMD EPYC, Intel Xeon)."]}